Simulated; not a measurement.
{"formula": "KLiTiSe3", "space_group": "C2/c", "property": "refractive index and optical absorption", "method": {"name": "r²SCAN+rVV10 by independent particles, moved to HSE06's gap, without excitons, local fields, phonons or spin–orbit coupling", "program": "dft", "known_error": "In our tests on 54 crystals with direct gaps over 1.2 eV, it missed the refractive index measured below the gap by 3% on average, while Abbe numbers were about a quarter too high, and absorption near the edge was often only half the measured."}, "notes": ["The onsets share the error of HSE06's gap. In our tests on 150 semiconductors to which it gave 1 to 4 eV, HSE06 missed the measured gap by 0.3 eV on average, and was up to about 1 eV too narrow in ionic ones."], "caution": "Some of these results are doubtful; see the notes after them.", "structure": {"cell": {"a": 6.908, "b": 13.101, "c": 6.748, "beta": 102.41}, "sites": [["K", "4e", 0, 0.2473, 0.25], ["Li", "4e", 0, 0.9283, 0.25], ["Ti", "4e", 0, 0.5569, 0.25], ["Se", "4e", 0, 0.7351, 0.25], ["Se", "8f", 0.2415, 0.4617, 0.5067]], "relaxed_in": "r²SCAN+rVV10", "starting_structure": "a calculated one, made by putting other elements into a structure from the Materials Project or the Crystallography Open Database and relaxing it with the learned potential PET-OMat"}, "values": {"refractive_index_at_long_wavelengths": 2.61, "electronic_permittivity": 6.83, "refractive_index_at_589_nm": 3.13, "refractive_index_at_589_nm_by_polarisation": {"at 43° from a": 2.38, "along b": 3.23, "at 30° from c": 3.69}, "birefringence_at_long_wavelengths": 0.344, "birefringence_at_589_nm": 1.311, "abbe_number": null, "onset_of_direct_absorption_at_1_per_μm_eV": 1.54, "onset_above_band_gap_eV": 0.03, "onset_of_direct_absorption_at_10_per_μm_eV": 2.11, "direct_absorption_at_589_nm_per_μm": 9.9, "efficiency_of_an_ideal_solar_cell_0.5_μm_thick_by_direct_absorption_percent": 30.2}, "ground_state": {"method": "r²SCAN+rVV10", "program": "dft", "energy_above_hull_meV_per_atom": 17, "magnetic_order": "none"}, "notes_on_the_results": {"notes": ["Every transition is moved up by 0.62 eV, which makes the least direct gap 1.51 eV, as in HSE06. That is also its band gap.", "The transition across r²SCAN+rVV10's least direct gap, at Γ, is weak: its Kane energy 2|p|²/m is 0.65 eV, as a mean over polarisations. The first transition at that point whose mean Kane energy is 1 eV or more lies 1.68 eV higher.", "Some polarisation reaches 1 per μm at 1.51 eV, and at 2.08 eV all of them do, a spread of 0.57 eV. The first polarisation lies at 38° from c and the last along b, 90° apart.", "Up to 9 eV, the mean ε₂, smoothed by 0.1 eV, has peaks of 6.5 at 2.9 eV and 6.9 at 4.3 eV.", "Light of 589 nm lies above the direct gap, so the index there is the real part of a complex one, which we haven't tested and which can change fast with the wavelength. The mean index rises by 0.0643 from 656 to 486 nm, for an Abbe number of 33.2, which doesn't count, since the crystal absorbs at or near those wavelengths.", "Sunlight (AM1.5G) offers 28.8 mA/cm² above the band gap of 1.51 eV, of which a film 500 nm thick on a mirror, with no reflection at its front, absorbs 27.2. With only the radiative loss of a perfect absorber with that gap, a film's efficiency would be 30.2%.", "The remaining notes are on the crystal's structure and ground state.", "At its size, the gap in r²SCAN+rVV10 is typically 20 to 40% too narrow, by our tests, and can be under half the real one."]}, "run_times": {"this_property": ["HSE06 single point with band energies (12 atoms, 60 k-points, bands at 5 k-points): 23 s on 16 vCPUs (AMD EPYC).", "r²SCAN+rVV10 single point with independent-particle optics (12 atoms, 108 k-points, 137 bands, k·p interpolation between the k-points): 28 s on 16 vCPUs (AMD EPYC).", "r²SCAN+rVV10 single point with independent-particle optics (12 atoms, 108 k-points, 1 k-point for the optics, 29 empty bands): 32 s on 16 vCPUs (Intel Xeon).", "Together these used 22 vCPU-minutes."]}}